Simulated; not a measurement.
{"formula": "RbCrSe2", "space_group": "R-3m", "property": "effective masses", "method": {"name": "r²SCAN+rVV10 without spin–orbit coupling or phonons, as the bare bands' conductivity masses, averaged over each edge's carriers at 300 K", "program": "The DFT code and BoltzTraP2 26.3.1", "known_error": "We have no test on magnets, whose masses depend strongly on the functional."}, "notes": ["A carrier's mass is the harmonic mean over directions.", "The distance to the next band is the least at one k-point, among the states within 0.1 eV of the edge.", "A density-of-states mass is that of one band with both spins which would hold as many carriers.", "Spin–orbit coupling splits a degenerate valence top, and can make the holes' density-of-states mass lighter.", "The moments are held in their order, which a real crystal may have lost at 300 K. Another order, even of nearly the same energy, can halve or double a heavy mass.", "Coordinates of k are in the reciprocal axes of the conventional cell.", "The remaining notes are on the crystal's structure and ground state.", "Without a U, the gap in r²SCAN+rVV10 of a compound with moments on an open d shell can be several times too narrow.", "r²SCAN+rVV10 can choose the wrong magnetic order, or give one to a crystal that really has none."], "caution": "The crystal's structure or ground state is in some doubt; see the notes after the results.", "values": {"electron_mass_mₑ": 0.48, "electron_masses_by_direction_mₑ": {"in the ab plane": 0.4, "along c": 0.79}, "electron_density_of_states_mass_mₑ": 0.99, "effective_density_of_conduction_states_at_300_K_per_cm3": 2.5e+19, "conduction_bottom_at": "near k = (0.24, 0, 0.81)", "distance_to_the_next_conduction_band_of_its_spin_eV": 0.76, "distance_to_the_conduction_bottom_of_the_other_spin_eV": 0.61, "hole_mass_mₑ": 2.0, "hole_masses_by_direction_mₑ": {"in the ab plane": 1.4, "along c": 6.4}, "hole_density_of_states_mass_mₑ": 2.3, "effective_density_of_valence_states_at_300_K_per_cm3": 8.6e+19, "valence_top_at": "Γ", "distance_to_the_next_valence_band_of_its_spin_eV": 0.0, "distance_to_the_valence_top_of_the_other_spin_eV": 0.11}, "structure": {"cell": {"a": 3.837, "c": 22.955}, "sites": [["Rb", "3a", 0, 0, 0], ["Cr", "3b", 0, 0, 0.5], ["Se", "6c", 0, 0, 0.2244]], "relaxed_in": "r²SCAN+rVV10", "starting_structure": "a calculated one from the Alexandria database"}, "ground_state": {"method": "r²SCAN+rVV10", "program": "dft", "energy_above_hull_meV_per_atom": 0, "magnetic_order": "ferromagnetic", "kind_of_order_is_decided_in_this_method": false}, "notes_on_the_results": {"notes": ["Two bands of one spin meet at the valence top, to within 5 meV.", "The remaining notes are on the crystal's structure and ground state.", "Only estimates put some other structures of this formula higher, so one may still be lower. They rest partly on a stored DFT result in the DFT code's r²SCAN, shifted by a fit to the scale of the DFT code's r²SCAN+rVV10, and partly on a structure that a learned potential relaxed, and DFT didn't.", "The magnetic order is undecided, since the lowest states are too close to rank with confidence.", "The gap depends on the order: in r²SCAN+rVV10 and on the same k-points, another state, with opposed spins and no net moment, has a gap that is 0.12 eV wider."]}, "run_times": {"this_property": ["r²SCAN+rVV10 single point with band energies, 2 runs (4 atoms, 400 k-points, spin-polarised): 14 s (bands at 1 k-point) and 16 s (bands at 66 k-points) on 4 vCPUs (Intel Xeon).", "r²SCAN+rVV10 single point with band energies, 5 runs (4 atoms, 400 k-points, spin-polarised): from 6 s to 14 s (both of those: bands at 320 k-points) on 16 vCPUs (Intel Xeon), summing to 50 s.", "BoltzTraP2, band interpolation and Boltzmann transport (4 atoms, 7 bands, 738 irreducible k-points): 47 s on 4 vCPUs (AMD EPYC).", "Together these used 18 vCPU-minutes."]}}